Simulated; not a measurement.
{"formula": "MgCo2(PO4)2", "space_group": "P2_1/c", "property": "Bader charges", "method": {"name": "r²SCAN+U (U = 2.3 eV on Co), with Bader's analysis of the density", "program": "our DFT code", "known_error": "In our tests on over 100 crystals, our DFT code's and VASP's mean charges of an element differed by 0.01 e in the median, and by about 0.3 e at most, in perchlorates, where our DFT code's match a calculation with all the electrons."}, "notes": ["Sites are numbered by element in the order of the structure's list, and are given only where an element's atoms differ by 0.05 e or more.", "A Bader charge is not an oxidation state: in a salt it's usually smaller, and in an alloy it also counts how the atoms share the space.", "Our own script averages the atoms' charges, and gives any maximum of the density on a bond between two like atoms of a non-metal or metalloid to those atoms.", "The remaining notes are on the crystal's structure and ground state.", "In our tests on oxides, the gap in r²SCAN with a U missed measured ones by 0.5 eV on average, and was about as often too wide as too narrow.", "r²SCAN+U can choose the wrong magnetic order, or give one to a crystal that really has none."], "structure": {"cell": {"a": 5.08, "b": 8.299, "c": 8.801, "beta": 120.46}, "sites": [["Mg", "2a", 0, 0, 0], ["Co", "4e", 0.0242, 0.1405, 0.6163], ["P", "4e", 0.3394, 0.6941, 0.3012], ["O", "4e", 0.1909, 0.6369, 0.7415], ["O", "4e", 0.196, 0.5791, 0.141], ["O", "4e", 0.2608, 0.6388, 0.4394], ["O", "4e", 0.3139, 0.1948, 0.1221]], "relaxed_in": "r²SCAN+U (U = 2.3 eV on Co)", "starting_structure": "a calculated one from the Materials Project"}, "values": {"mean_charges_e": {"Mg": 1.79, "Co": 1.44, "P": 3.89, "O": -1.56}, "charges_of_unlike_sites_e": {"O1": -1.55, "O2": -1.51, "O3": -1.59, "O4": -1.57}, "mean_basin_volumes_Å3": {"Mg": 4.8, "Co": 11.1, "P": 2.8, "O": 15.6}}, "ground_state": {"method": "r²SCAN+U", "program": "our DFT code", "energy_above_hull_meV_per_atom": 0, "magnetic_order": "antiferromagnetic"}, "run_times": {"this_property": ["Our DFT code, r²SCAN+U single point with Bader charges (52 atoms, 72 k-points, spin-polarised): 84 s on 16 vCPUs (AMD EPYC)."]}}